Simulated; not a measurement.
{"formula": "C14H20AuNS", "space_group": "P-1", "property": "electric field gradients and quadrupole couplings", "method": {"name": "r²SCAN+rVV10", "program": "dft", "known_error": "These runs use's own PAW data, which differ from the ground state's."}, "notes": ["The gradients are for atoms at rest. Vzz is the tensor's principal value of largest size. A coupling is the size of eQVzz/h, for the isotope's tabulated quadrupole moment Q (Stone, IAEA, INDC(NDS)-0833, 2021). A site's number counts its element's sites in the structure's order.", "Spin–orbit coupling is left out, which can move the gradients at and beside Au. In our tests it moved some heavy elements' by next to nothing, and Bi's in Bi₂Se₃ by over half.", "Our tests had no ²H, and no ¹⁴N in a molecule. Where water or a CH₃, NH₃ or NH₄ group turns, a measured coupling is an average, and can be far smaller.", "The remaining notes are on the crystal's structure and ground state.", "In a crystal of molecules, the gap in r²SCAN+rVV10 was typically 35 to 45% narrower than by G₀W₀ in our tests."], "caution": "Some of these results are doubtful; see the notes after them.", "structure": {"cell": {"a": 5.314, "b": 7.352, "c": 18.494, "alpha": 86.93, "beta": 86.68, "gamma": 70.12}, "sites": [["N", "2i", 0.2192, 0.1813, 0.0589], ["H", "2i", -0.025, 0.3085, 0.444], ["H", "2i", 0.0855, 0.0911, 0.6927], ["H", "2i", 0.059, 0.8057, 0.1827], ["H", "2i", 0.07, 0.311, 0.5333], ["H", "2i", 0.095, 0.1809, 0.1979], ["H", "2i", 0.1485, 0.209, 0.3299], ["H", "2i", 0.1448, 0.4899, 0.7464], ["H", "2i", 0.1735, 0.0917, 0.4874], ["H", "2i", 0.202, 0.3806, 0.1763], ["H", "2i", 0.2351, 0.817, 0.4054], ["H", "2i", 0.2593, 0.4081, 0.3125], ["H", "2i", 0.2912, 0.3885, 0.6221], ["H", "2i", 0.3511, 0.4405, 0.4447], ["H", "2i", 0.3014, 0.7859, 0.6329], ["H", "2i", 0.3633, 0.794, 0.7661], ["H", "2i", 0.4318, 0.9721, 0.6091], ["H", "2i", 0.4297, 0.8157, 0.9031], ["H", "2i", 0.4863, 0.9729, 0.12], ["H", "2i", 0.4673, 0.9961, 0.7465], ["H", "2i", 0.4566, 0.7648, 0.5061], ["Au", "2i", 0.2506, 0.6748, 0.0458], ["C", "2i", 0.0446, 0.2366, 0.0197], ["C", "2i", 0.121, 0.8219, 0.2957], ["C", "2i", 0.139, 0.247, 0.4807], ["C", "2i", 0.2024, 0.764, 0.2253], ["C", "2i", 0.2715, 0.2233, 0.1851], ["C", "2i", 0.301, 0.7691, 0.351], ["C", "2i", 0.3275, 0.2498, 0.3185], ["C", "2i", 0.3515, 0.403, 0.7347], ["C", "2i", 0.3929, 0.2844, 0.4525], ["C", "2i", 0.4066, 0.1312, 0.1146], ["C", "2i", 0.4347, 0.3449, 0.6646], ["C", "2i", 0.4611, 0.1621, 0.2472], ["C", "2i", 0.4689, 0.6519, 0.209], ["C", "2i", 0.4876, 0.8147, 0.6181], ["S", "2i", 0.3995, 0.4225, 0.8786]], "relaxed_in": "r²SCAN+rVV10", "starting_structure": "a measured one from the Crystallography Open Database"}, "values": {"sites": {"N": {"Vzz_1e21_V_per_m2": 0.69, "asymmetry": 0.19, "isotope": "14N", "quadrupole_coupling_size_MHz": 0.342, "highest_NQR_line_MHz": 0.273}, "H1": {"Vzz_1e21_V_per_m2": 2.71, "asymmetry": 0.02, "isotope": "2H", "quadrupole_coupling_size_MHz": 0.187, "highest_NQR_line_MHz": 0.141}, "H2": {"Vzz_1e21_V_per_m2": 2.79, "asymmetry": 0.06, "isotope": "2H", "quadrupole_coupling_size_MHz": 0.193, "highest_NQR_line_MHz": 0.148}, "H3": {"Vzz_1e21_V_per_m2": 2.73, "asymmetry": 0.08, "isotope": "2H", "quadrupole_coupling_size_MHz": 0.188, "highest_NQR_line_MHz": 0.145}, "H4": {"Vzz_1e21_V_per_m2": 2.72, "asymmetry": 0.03, "isotope": "2H", "quadrupole_coupling_size_MHz": 0.188, "highest_NQR_line_MHz": 0.142}, "H5": {"Vzz_1e21_V_per_m2": 2.61, "asymmetry": 0.05, "isotope": "2H", "quadrupole_coupling_size_MHz": 0.181, "highest_NQR_line_MHz": 0.137}, "H6": {"Vzz_1e21_V_per_m2": 2.62, "asymmetry": 0.03, "isotope": "2H", "quadrupole_coupling_size_MHz": 0.181, "highest_NQR_line_MHz": 0.137}, "H7": {"Vzz_1e21_V_per_m2": 2.79, "asymmetry": 0.08, "isotope": "2H", "quadrupole_coupling_size_MHz": 0.193, "highest_NQR_line_MHz": 0.148}, "H8": {"Vzz_1e21_V_per_m2": 2.69, "asymmetry": 0.02, "isotope": "2H", "quadrupole_coupling_size_MHz": 0.186, "highest_NQR_line_MHz": 0.141}, "H9": {"Vzz_1e21_V_per_m2": 2.59, "asymmetry": 0.04, "isotope": "2H", "quadrupole_coupling_size_MHz": 0.179, "highest_NQR_line_MHz": 0.136}, "H10": {"Vzz_1e21_V_per_m2": 2.82, "asymmetry": 0.07, "isotope": "2H", "quadrupole_coupling_size_MHz": 0.195, "highest_NQR_line_MHz": 0.15}, "H11": {"Vzz_1e21_V_per_m2": 2.58, "asymmetry": 0.03, "isotope": "2H", "quadrupole_coupling_size_MHz": 0.178, "highest_NQR_line_MHz": 0.135}, "H12": {"Vzz_1e21_V_per_m2": 2.78, "asymmetry": 0.06, "isotope": "2H", "quadrupole_coupling_size_MHz": 0.192, "highest_NQR_line_MHz": 0.147}, "H13": {"Vzz_1e21_V_per_m2": 2.62, "asymmetry": 0.02, "isotope": "2H", "quadrupole_coupling_size_MHz": 0.181, "highest_NQR_line_MHz": 0.137}, "H14": {"Vzz_1e21_V_per_m2": 2.62, "asymmetry": 0.03, "isotope": "2H", "quadrupole_coupling_size_MHz": 0.181, "highest_NQR_line_MHz": 0.137}, "H15": {"Vzz_1e21_V_per_m2": 2.59, "asymmetry": 0.03, "isotope": "2H", "quadrupole_coupling_size_MHz": 0.179, "highest_NQR_line_MHz": 0.136}, "H16": {"Vzz_1e21_V_per_m2": 2.59, "asymmetry": 0.02, "isotope": "2H", "quadrupole_coupling_size_MHz": 0.179, "highest_NQR_line_MHz": 0.135}, "H17": {"Vzz_1e21_V_per_m2": 2.5, "asymmetry": 0.09, "isotope": "2H", "quadrupole_coupling_size_MHz": 0.173, "highest_NQR_line_MHz": 0.133}, "H18": {"Vzz_1e21_V_per_m2": 2.44, "asymmetry": 0.08, "isotope": "2H", "quadrupole_coupling_size_MHz": 0.169, "highest_NQR_line_MHz": 0.13}, "H19": {"Vzz_1e21_V_per_m2": 2.57, "asymmetry": 0.03, "isotope": "2H", "quadrupole_coupling_size_MHz": 0.178, "highest_NQR_line_MHz": 0.135}, "H20": {"Vzz_1e21_V_per_m2": 2.67, "asymmetry": 0.03, "isotope": "2H", "quadrupole_coupling_size_MHz": 0.184, "highest_NQR_line_MHz": 0.14}, "Au": {"Vzz_1e21_V_per_m2": -76.4, "asymmetry": 0.15, "Vzz_axis": "towards a neighbouring C", "isotope": "197Au", "quadrupole_coupling_size_MHz": 1010, "highest_NQR_line_MHz": 507}, "C1": {"Vzz_1e21_V_per_m2": -5.44, "asymmetry": 0.04}, "C2": {"Vzz_1e21_V_per_m2": 3.33, "asymmetry": 0.09}, "C3": {"Vzz_1e21_V_per_m2": 0.32, "asymmetry": 0.25}, "C4": {"Vzz_1e21_V_per_m2": 2.47, "asymmetry": 0.29}, "C5": {"Vzz_1e21_V_per_m2": 1.24, "asymmetry": 0.44}, "C6": {"Vzz_1e21_V_per_m2": 2.73, "asymmetry": 0.21}, "C7": {"Vzz_1e21_V_per_m2": -0.51, "asymmetry": 0.66}, "C8": {"Vzz_1e21_V_per_m2": 2.67, "asymmetry": 0.18}, "C9": {"Vzz_1e21_V_per_m2": -0.49, "asymmetry": 0.84}, "C10": {"Vzz_1e21_V_per_m2": 4.57, "asymmetry": 0.15}, "C11": {"Vzz_1e21_V_per_m2": 3.14, "asymmetry": 0.21}, "C12": {"Vzz_1e21_V_per_m2": -0.55, "asymmetry": 0.85}, "C13": {"Vzz_1e21_V_per_m2": -2.79, "asymmetry": 0.63}, "C14": {"Vzz_1e21_V_per_m2": -0.34, "asymmetry": 0.36}, "S": {"Vzz_1e21_V_per_m2": 18.0, "asymmetry": 0.56, "isotope": "33S", "quadrupole_coupling_size_MHz": 30.3, "highest_NQR_line_MHz": 15.9}}}, "ground_state": {"method": "r²SCAN+rVV10", "program": "dft", "energy_above_hull_meV_per_atom": 134, "magnetic_order": "none"}, "notes_on_the_results": {"notes": ["By Löwdin's projections in the DFT code, Au's d orbitals hold 9.55 electrons, and dxy + dx²−y² − (dxz + dyz)/2 − dz² is +0.34, with z along the axis of Vzz. These counts move charge from anions to cations, so they compare only between sites with like neighbours, and to about 0.03 electron. A positive imbalance makes Vzz more positive, but uneven p orbitals, which aren't counted, often outweigh it.", "The gradient at Au is less sure than the known error says. Those of linear gold(I) were 11 to 38% too small, and those of square-planar gold(III) up to 1.9 mm/s off, most of all where the measured one is near zero.", "Where the asymmetry is near 1, Vzz's sign and axis say little.", "The remaining notes are on the crystal's structure and ground state.", "Its volume ends 6% smaller than in the measured structure from which it began. The calculation leaves out thermal and zero-point expansion."]}, "run_times": {"this_property": ["r²SCAN+rVV10 single point with electric field gradients (74 atoms, 60 k-points): 2.0 min on 4 vCPUs (Intel Xeon).", "r²SCAN+rVV10 single point (74 atoms, 60 k-points): 28 s on 16 vCPUs (AMD EPYC).", "Together these used 15 vCPU-minutes."]}}